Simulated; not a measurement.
{"formula": "Rh2CuGe", "space_group": "Fm-3m", "property": "surface energy and work function", "of": {"face": "(1 1 1)", "terminations": ["Cu, with Rh at 0.86 Å beneath it as cut", "Rh, with Ge at 0.86 Å beneath it as cut"]}, "method": {"name": "r²SCAN on a slab", "program": "dft", "known_error": "In our r²SCAN tests, work functions were 0.2 eV too low on average and up to 0.7 (37 faces of 16 crystals), and five elements' mean surface energies within 21% of measurement; compounds' are untested."}, "notes": ["The surface stress is rough: in our test on one face of a metal, it went from 0.8 to 1.9 N/m with the mesh and the thickness.", "The cut breaks 26.3 Rh–Cu (2.57 Å), 19.7 Cu–Ge (2.97 Å), 19.7 Rh–Rh (2.97 Å) and 13.1 Rh–Ge (2.57 Å) bonds per nm², for the two new faces together.", "The slab's two sides differ, so its energy and stress are their means, and any pair of numbers is in the order of the terminations.", "The slab is bare and stoichiometric. A learned potential (PET-OMat) chose its cut and starting positions, from which r²SCAN relaxed it, with its middle held. A reconstruction may have been missed, and no other thickness was tried."], "structure": {"cell": {"a": 5.932}, "sites": [["Rh", "8c", 0.25, 0.25, 0.25], ["Cu", "4a", 0, 0, 0], ["Ge", "4b", 0.5, 0.5, 0.5]], "relaxed_in": "r²SCAN", "starting_structure": "a calculated one from the Open Quantum Materials Database", "slab": {"atoms": 20, "thickness_A": 17.1, "surface_cell": {"a": 4.19, "b": 4.19, "gamma": 120.0}}}, "values": {"mean_surface_energy_J_per_m2": 2.06, "work_function_eV": [4.45, 4.55], "mean_tensile_surface_stress_averaged_over_directions_N_per_m": 2.8, "outer_atoms_move_out_from_slab_middle_A": [{"Cu": -0.02}, {"Rh": -0.17}]}, "ground_state": {"method": "r²SCAN", "program": "dft", "energy_above_hull_meV_per_atom": 0, "magnetic_order": "none"}, "notes_on_the_results": {"notes": ["Another cut of this face gives 2.1 J/m².", "Another cut of this face gives 2.02 J/m²."]}, "run_times": {"this_property": ["The learned potential PET-OMat, first guess at the structure, which DFT may not use (4 atoms): 8 s on 4 vCPUs (AMD EPYC).", "The learned potential PET-OMat, screening and relaxations of candidate slabs, 3 runs (at most 112 atoms): from 27 s (1 face) to 47 s (7 faces) on 16 vCPUs, summing to 1.7 min.", "r²SCAN relaxation in a fixed cell, 7 runs (cell with vacuum): from 17 s (20 atoms, 81 k-points, 5 steps) to 51 s (40 atoms, 49 k-points, 5 steps) on 16 vCPUs, summing to 3.8 min.", "r²SCAN single point, 8 runs: from 20 s (20 atoms, 169 k-points, cell with vacuum) to 68 s (40 atoms, 100 k-points, cell with vacuum) on 16 vCPUs, summing to 6.2 min.", "r²SCAN single point, 4 runs: from 29 s (4 atoms, 3,211 k-points) to 66 s (8 atoms, 2,200 k-points) on 4 vCPUs, summing to 3.0 min.", "Together these used 3.3 vCPU-hours.", "These runs were for 7 cuts of its faces together."]}}